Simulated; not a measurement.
{"formula": "HfMnRhIr", "space_group": "F-43m", "property": "relaxed structure and formation energy", "method": {"name": "r²SCAN", "program": "dft", "known_error": "On magnetic metals in our tests, it missed measured formation enthalpies by 0.08 eV per atom and volumes by 2% on average. Its competing phases and elements may have used any of our builds. Put on one zero, their energies agreed within 0.13 meV per atom in nine of ten, but about one magnetic run in fifty ended in another state."}, "notes": ["A learned potential took the relaxation's first steps, and DFT finished it. No distortion of lower symmetry was looked for, except any that an order of spins or orbitals brings, so the crystal may be unstable against one.", "The values with spin–orbit coupling rest on a further run, with no atom moved and the spins started along c. All the others leave it out.", "The hull is built from a list of measured and predicted phases of these elements, in the same method. Most of those were relaxed by a learned potential and then loosely by DFT, which in a few left the potential's cell as it was.", "In our tests the cohesive energies of 22 transition metals missed by 0.4 eV per atom on average, and a compound carries its elements' errors in proportion.", "The states at the Fermi level are averaged over about 0.1 eV.", "Our list of phases has no other structure of this formula, so none was compared.", "r²SCAN can give a metal moments that are too large, or that the real one lacks, and can choose the wrong order."], "values": {"formation_energy_eV_per_atom": -0.832, "energy_above_hull_meV_per_atom": 0, "cohesive_energy_eV_per_atom": 6.37, "band_gap_eV": 0.0, "states_at_fermi_level_per_eV_per_atom": 0.26, "unenhanced_sommerfeld_coefficient_mJ_per_K2_per_mol_of_atoms": 0.6, "density_g_per_cm3": 13.91, "volume_Å3_per_atom": 15.78, "magnetic_order": "ferromagnetic", "kind_of_order_is_decided_in_this_method": true, "net_moment_μB_per_formula_unit": 5.0, "formation_energy_with_spin_orbit_eV_per_atom": -0.83, "band_gap_with_spin_orbit_eV": 0.0, "states_at_fermi_level_with_spin_orbit_per_eV_per_atom": 0.25, "dimensions_of_bonding": 3, "is_polar": false, "nearest_neighbours_Å": {"Hf–Ir": 2.74, "Hf–Rh": 2.74, "Mn–Rh": 2.74}, "neighbours": {"Hf": "4 Rh at 2.74 Å, 4 Ir at 2.74 Å and 6 Mn at 3.16 Å", "Mn": "4 Rh at 2.74 Å, 4 Ir at 2.74 Å and 6 Hf at 3.16 Å", "Rh": "4 Mn at 2.74 Å, 4 Hf at 2.74 Å and 6 Ir at 3.16 Å", "Ir": "4 Hf at 2.74 Å, 4 Mn at 2.74 Å and 6 Rh at 3.16 Å"}, "lowest_mixture_of_other_formulas": [{"formula": "HfMnIr2", "space_group": "P4/mmm", "share_of_atoms": 0.5, "formation_energy_eV_per_atom": -0.837, "structure_is_from": "OQMD"}, {"formula": "HfMnRh2", "space_group": "Fm-3m", "share_of_atoms": 0.5, "formation_energy_eV_per_atom": -0.827, "structure_is_from": "the Materials Project"}], "energy_above_that_mixture_meV_per_atom": 0}, "structure": {"cell": {"a": 6.32}, "sites": [["Hf", "4a", 0, 0, 0], ["Mn", "4b", 0.5, 0.5, 0.5], ["Rh", "4c", 0.25, 0.25, 0.25], ["Ir", "4d", 0.75, 0.75, 0.75]], "relaxed_in": "r²SCAN", "before_relaxation": {"source": "a calculated one from the Alexandria database", "space_group": "F-43m", "cell": {"a": 6.344}, "sites": [["Hf", "4a", 0, 0, 0], ["Mn", "4b", 0.5, 0.5, 0.5], ["Rh", "4c", 0.25, 0.25, 0.25], ["Ir", "4d", 0.75, 0.75, 0.75]]}}, "notes_on_the_results": {"notes": ["The formation energy is relative to hcp Hf, antiferromagnetic δ-Mn (lower in r²SCAN than its usual form), fcc Rh and fcc Ir.", "Its electrons could fill whole bands, but these overlap the next by at least 1.76 eV."]}, "run_times": {"relaxation_and_ground_state": ["The learned potential PET-OMat, first guess at the structure, which DFT may not use (4 atoms): 10 s on 4 vCPUs (Intel Xeon).", "r²SCAN single point, 8 runs (spin-polarised): from 7 s (4 atoms, 5×5×5 k-mesh) to 46 s (8 atoms, 720 k-points) on 4 vCPUs (AMD EPYC), summing to 2.8 min.", "r²SCAN relaxation (4 atoms, 9×9×9 k-mesh, spin-polarised, 4 steps): 14 s on 4 vCPUs (AMD EPYC).", "r²SCAN relaxation, 2 runs (spin-polarised, 4 steps): 14 s (4 atoms, 15×15×15 k-mesh) and 23 s (8 atoms, 720 k-points) on 16 vCPUs (AMD EPYC).", "r²SCAN single point with band energies (4 atoms, 15×15×15 k-mesh, bands at 132 k-points, spin-polarised): 36 s on 4 vCPUs (AMD EPYC).", "r²SCAN single point with density of states (4 atoms, 13×13×13 k-mesh, spin-polarised): 23 s on 4 vCPUs (AMD EPYC).", "r²SCAN+SOC single point with density of states (4 atoms, 13×13×13 k-mesh): 49 s on 16 vCPUs (AMD EPYC).", "Together these used 40 vCPU-minutes."]}}